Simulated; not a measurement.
{"material": "amorphous Ho₀.₇Ta₀.₃O₁.₈ on 4H-SiC", "family": "amorphous insulators on GaN and silicon carbide", "design": {"channel": "4H-SiC", "host": "Ho", "guest": "Ta", "share": 0.3, "nitrogen": 0}, "what": "one cell of amorphous Ho₀.₇Ta₀.₃O₁.₈", "formula": "Ho24Ta10O61", "method": "Quenched from the melt with the learned potential PET-MAD, which also gave the vibrations, and relaxed with its cell in r²SCAN (our DFT code). The gap with vibrations is from one snapshot, so its difference from the gap at rest is noisy. A gap is at Γ. It passes over one filled level for every 20 anions, and up to as many empty ones that are spread over fewer than ten atoms. The optical permittivity is from r²SCAN in VASP.", "check_against_measurements": {"summary": "Barriers for holes were compared with 18 photoemission values from three groups, mostly of simple oxides on GaN. A change of insulator within one group's values was 0.63 eV off, against 1.03 eV for predicting no change, but among the metal oxides alone it was hardly better than predicting no change. Barriers for electrons failed the same check (1.6 eV off, no better than no change), and oxynitrides, the interface's own dipole and the other properties are unchecked.", "properties": {"barrier for holes": {"bar": "missed, with an error in a change of 0.63 eV, where 0.5 was allowed and predicting no change gives 1.03", "least_change_taken_as_resolved": "0.65 eV"}}, "failed": {"barrier for electrons": "an error in a change of 1.63 eV, against a bar of 0.50 and 1.60 for predicting no change"}}, "known_limit": "Against 12 measured cases on GaN and SiC, ten of this method's conduction edges were within about 0.8 eV, as often high as low. MgO's was about 3 eV too low, and that of an oxide of Al and Ti 1.5 eV too high. So a change in the barrier for electrons between insulators was no better than predicting none. Where our DFT code holds a lanthanide's 4f shell in the core, it uses pslibrary's PAW files with an added f projector. That projector was set by agreement with VASP, so a repeat in VASP isn't wholly independent.", "caveats": ["The learned potential treated Ho as Y. DFT has Ho with its 4f shell in the core, so the edges leave out any 4f levels.", "By our own rule, a cell is partly crystallised if its cations' strongest Bragg peak is over half a perfect crystal's. Glassy ones have 0.15 to 0.4 of it, and some lie between.", "The hybrid's gaps of these glasses can miss those of real films by about 2 eV either way. Silica's is 9.9 eV against a measured 8.9 (Afanas'ev and Stesmans, 2000), and MgO's barriers on GaN are 2.3 eV for holes and 0.1 for electrons, against a measured 1.2 and 2.8 (Supardan and colleagues, 2019)."], "quench_ps": 13.8, "partly_crystallised": false, "density_g_cm3": 8.196, "optical_permittivity_zz": 3.86, "gap_ev": {"r2scan": 4.054, "hse06": 5.101, "dielectric_dependent_pbe0": 5.947, "dielectric_dependent_pbe0_with_vibrations": 5.793}, "cations": {"Ho": {"anions_around": 6.542, "median_bond_angstrom": 2.276}, "Ta": {"anions_around": 5.8, "median_bond_angstrom": 1.973}}, "largest_force_left_ev_angstrom": 0.047, "structure_from_learned_potential": {"lattice_angstrom": [[11.251, 0.0, 0.0], [0.0, 11.251, 0.0], [0.0, 0.0, 11.251]], "sites_fractional": [["O", 0.0515, 0.3872, 0.9123], ["O", 0.5556, 0.8109, 0.877], ["O", 0.52, 0.7132, 0.6052], ["Ho", 0.2195, 0.7821, 0.0504], ["Ho", 0.0497, 0.2808, 0.3494], ["O", 0.0868, 0.6946, 0.4331], ["Ta", 0.9211, 0.439, 0.5814], ["O", 0.108, 0.6705, 0.1997], ["Ho", 0.2784, 0.4502, 0.5997], ["Ta", 0.3964, 0.4994, 0.9729], ["Ho", 0.9258, 0.234, 0.8566], ["Ho", 0.2405, 0.2911, 0.8698], ["O", 0.765, 0.9776, 0.3175], ["O", 0.5075, 0.5853, 0.8577], ["Ho", 0.7336, 0.992, 0.8971], ["O", 0.3506, 0.1382, 0.7739], ["Ta", 0.7147, 0.8532, 0.2326], ["O", 0.3074, 0.6446, 0.9495], ["O", 0.9507, 0.547, 0.7142], ["O", 0.0771, 0.4269, 0.5302], ["O", 0.0637, 0.9094, 0.0433], ["Ta", 0.2311, 0.1349, 0.604], ["Ho", 0.6098, 0.283, 0.9908], ["O", 0.7106, 0.3464, 0.1664], ["O", 0.8025, 0.7833, 0.8889], ["Ho", 0.5214, 0.1963, 0.6797], ["O", 0.9749, 0.1553, 0.2145], ["O", 0.5972, 0.0058, 0.7345], ["O", 0.2974, 0.7824, 0.4343], ["O", 0.7847, 0.1743, 0.9879], ["O", 0.8761, 0.549, 0.124], ["Ho", 0.1684, 0.8051, 0.5802], ["Ho", 0.1109, 0.585, 0.808], ["Ta", 0.2224, 0.6657, 0.3309], ["Ta", 0.5052, 0.14, 0.3976], ["O", 0.5315, 0.9621, 0.4738], ["Ho", 0.0766, 0.9551, 0.8392], ["O", 0.6032, 0.1337, 0.2552], ["O", 0.2611, 0.4266, 0.052], ["Ta", 0.7144, 0.5146, 0.1355], ["Ho", 0.6051, 0.4532, 0.736], ["Ho", 0.3835, 0.7127, 0.7706], ["Ho", 0.4422, 0.851, 0.3252], ["O", 0.2416, 0.6451, 0.655], ["O", 0.0413, 0.7856, 0.731], ["O", 0.785, 0.9336, 0.0852], ["O", 0.7115, 0.6195, 0.7588], ["O", 0.4511, 0.378, 0.6393], ["O", 0.6766, 0.4608, 0.5537], ["O", 0.9023, 0.0382, 0.8171], ["O", 0.0511, 0.4503, 0.2649], ["O", 0.5541, 0.9144, 0.1695], ["O", 0.2036, 0.2421, 0.2236], ["Ho", 0.795, 0.1188, 0.1773], ["Ho", 0.9405, 0.5972, 0.3291], ["O", 0.8725, 0.3628, 0.4252], ["O", 0.7023, 0.5397, 0.3073], ["Ta", 0.6578, 0.6809, 0.9082], ["O", 0.3257, 0.0024, 0.0629], ["O", 0.3271, 0.7399, 0.2115], ["O", 0.7229, 0.8213, 0.5939], ["O", 0.4435, 0.354, 0.9012], ["O", 0.6816, 0.6899, 0.0818], ["O", 0.2707, 0.4706, 0.7999], ["O", 0.6495, 0.2769, 0.7988], ["O", 0.6259, 0.1884, 0.5031], ["O", 0.2608, 0.8582, 0.8707], ["O", 0.3848, 0.1402, 0.5314], ["O", 0.1101, 0.1433, 0.9279], ["O", 0.6146, 0.7647, 0.3414], ["O", 0.4911, 0.4907, 0.1107], ["O", 0.444, 0.231, 0.1127], ["O", 0.1895, 0.2777, 0.6776], ["O", 0.6853, 0.4902, 0.964], ["Ho", 0.4125, 0.9794, 0.8606], ["Ho", 0.3472, 0.3666, 0.2274], ["O", 0.5568, 0.0721, 0.9818], ["O", 0.2894, 0.5177, 0.3694], ["O", 0.8561, 0.7572, 0.2454], ["Ho", 0.0676, 0.4884, 0.0796], ["O", 0.1614, 0.9929, 0.6588], ["Ho", 0.6808, 0.3574, 0.3955], ["Ho", 0.6703, 0.6459, 0.4883], ["Ta", 0.4676, 0.0662, 0.1323], ["Ho", 0.8641, 0.7228, 0.6925], ["O", 0.3929, 0.043, 0.2944], ["O", 0.4013, 0.8877, 0.6821], ["O", 0.4733, 0.3013, 0.3629], ["O", 0.8928, 0.3123, 0.6814], ["Ho", 0.9198, 0.77, 0.0595], ["O", 0.8627, 0.6089, 0.5124], ["O", 0.0588, 0.6607, 0.9749], ["Ta", 0.5639, 0.8829, 0.6162], ["Ho", 0.1332, 0.0966, 0.1157], ["O", 0.1443, 0.1546, 0.4696]]}, "structure_after_r2scan": {"lattice_angstrom": [[11.123, -0.147, -0.072], [-0.147, 10.887, -0.16], [-0.072, -0.16, 11.288]], "sites_fractional": [["O", 0.0557, 0.3934, 0.9065], ["O", 0.5692, 0.8145, 0.8717], ["O", 0.5158, 0.6943, 0.6086], ["Ho", 0.2241, 0.786, 0.0523], ["Ho", 0.0584, 0.2981, 0.3459], ["O", 0.084, 0.7005, 0.4317], ["Ta", 0.9051, 0.4315, 0.5759], ["O", 0.0916, 0.6931, 0.1917], ["Ho", 0.2803, 0.4536, 0.5689], ["Ta", 0.4003, 0.5141, 0.9863], ["Ho", 0.9241, 0.2286, 0.8493], ["Ho", 0.2423, 0.3019, 0.8663], ["O", 0.7697, 0.9946, 0.3151], ["O", 0.5204, 0.5744, 0.8581], ["Ho", 0.7309, 0.9843, 0.8985], ["O", 0.3406, 0.136, 0.7706], ["Ta", 0.7176, 0.859, 0.2343], ["O", 0.3768, 0.6851, 0.9846], ["O", 0.9285, 0.54, 0.7117], ["O", 0.0675, 0.4324, 0.5266], ["O", 0.065, 0.9155, 0.0392], ["Ta", 0.2191, 0.1428, 0.6062], ["Ho", 0.6033, 0.2814, 0.9854], ["O", 0.711, 0.3345, 0.165], ["O", 0.8167, 0.7828, 0.8942], ["Ho", 0.5123, 0.1935, 0.678], ["O", 0.9763, 0.1771, 0.2002], ["O", 0.5811, 0.0056, 0.7349], ["O", 0.3012, 0.7616, 0.4328], ["O", 0.7841, 0.1736, 0.9784], ["O", 0.8795, 0.5418, 0.1363], ["Ho", 0.1863, 0.8007, 0.583], ["Ho", 0.0978, 0.5781, 0.7975], ["Ta", 0.2064, 0.6471, 0.3243], ["Ta", 0.4943, 0.134, 0.4009], ["O", 0.5158, 0.9538, 0.477], ["Ho", 0.0743, 0.9466, 0.8371], ["O", 0.5975, 0.1344, 0.263], ["O", 0.2648, 0.4585, 0.076], ["Ta", 0.7091, 0.5106, 0.1368], ["Ho", 0.6132, 0.452, 0.7289], ["Ho", 0.3825, 0.6921, 0.7789], ["Ho", 0.4399, 0.834, 0.3211], ["O", 0.2389, 0.6267, 0.6533], ["O", 0.0468, 0.7735, 0.7253], ["O", 0.7862, 0.9374, 0.0864], ["O", 0.7139, 0.6247, 0.7552], ["O", 0.4484, 0.386, 0.6424], ["O", 0.7052, 0.4449, 0.5537], ["O", 0.8994, 0.0291, 0.8123], ["O", 0.0881, 0.487, 0.2784], ["O", 0.5532, 0.9069, 0.169], ["O", 0.207, 0.2503, 0.2235], ["Ho", 0.7948, 0.1323, 0.1697], ["Ho", 0.9316, 0.6029, 0.3331], ["O", 0.8755, 0.3681, 0.4011], ["O", 0.696, 0.5328, 0.3107], ["Ta", 0.6659, 0.6804, 0.9086], ["O", 0.3208, 0.9932, 0.0578], ["O", 0.3191, 0.7178, 0.2131], ["O", 0.7138, 0.8234, 0.5938], ["O", 0.433, 0.3514, 0.914], ["O", 0.6909, 0.6906, 0.0848], ["O", 0.2802, 0.5089, 0.8434], ["O", 0.6433, 0.2751, 0.7967], ["O", 0.6184, 0.1834, 0.5079], ["O", 0.2527, 0.8421, 0.8637], ["O", 0.37, 0.1382, 0.5304], ["O", 0.1115, 0.1477, 0.9222], ["O", 0.6191, 0.7647, 0.3442], ["O", 0.5144, 0.4863, 0.1158], ["O", 0.444, 0.2284, 0.1176], ["O", 0.1939, 0.2987, 0.6796], ["O", 0.6992, 0.484, 0.9638], ["Ho", 0.4052, 0.9745, 0.8569], ["Ho", 0.3575, 0.3719, 0.231], ["O", 0.5539, 0.0674, 0.9826], ["O", 0.2981, 0.5066, 0.38], ["O", 0.8594, 0.7656, 0.2517], ["Ho", 0.0672, 0.4968, 0.0797], ["O", 0.1481, 0.9952, 0.6557], ["Ho", 0.682, 0.3425, 0.3838], ["Ho", 0.6658, 0.6405, 0.487], ["Ta", 0.466, 0.0593, 0.1331], ["Ho", 0.8624, 0.7301, 0.6859], ["O", 0.3857, 0.0285, 0.2912], ["O", 0.3854, 0.8698, 0.6801], ["O", 0.4694, 0.3031, 0.373], ["O", 0.8955, 0.2956, 0.6687], ["Ho", 0.9283, 0.7706, 0.0694], ["O", 0.858, 0.6228, 0.5109], ["O", 0.0699, 0.6594, 0.9693], ["Ta", 0.5522, 0.8744, 0.6171], ["Ho", 0.1304, 0.1037, 0.1076], ["O", 0.1335, 0.1711, 0.4718]]}, "run_times": ["r²SCAN and HSE06 on the channel's crystal in our DFT code (8 atoms): 8 s on 16 vCPUs (Intel Xeon).", "melt, quench and vibrations of the glass with PET-MAD, 6 runs (95 atoms): 1,827 to 1,907 s each on 4 vCPUs (AMD EPYC).", "r²SCAN relaxation of the glass in our DFT code, 6 runs (95 atoms): 103 to 598 s each on 16 vCPUs (AMD EPYC).", "levels of the glass in our DFT code, once with HSE06 and twice with dielectric-dependent PBE0, 6 runs (95 atoms): 207 to 459 s each on 16 vCPUs (AMD EPYC, Intel Xeon).", "melt and quench of the insulator on the channel with PET-MAD, 10 runs (264 atoms): 748 to 2,140 s each on 16 vCPUs (AMD EPYC, Intel Xeon).", "r²SCAN relaxation of the stack in our DFT code, 10 runs (360 atoms): 237 to 390 s each on 16 vCPUs (AMD EPYC, Intel Xeon)."]}